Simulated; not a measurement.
{"property": "hyperfine couplings of a paramagnetic defect, as ESR and ENDOR would see them", "host": "wurtzite GaN", "formula": "GaN", "defect": "Mn on a site of Ga next to P on a site of N", "symbol": "Mn_Ga–P_N", "charge": 2, "spin_S": "1", "method": "Every coupling is calculated by DFT, and not measured, in the plane-wave PAW program VASP 6.6.1 (a patched build), with the tensors as in Szász, Hornos, Marsman and Gali (Phys. Rev. B 88, 075202). Each is under its method's name: the screened hybrid HSE06; DD-PBE0, an unscreened hybrid with a share of 1/ε∞ = 0.184 of exact exchange (with ε∞ from r²SCAN in our DFT code); the meta-GGA r²SCAN; or the GGA PBEsol. With less exact exchange a trapped carrier tends to spread further. The cell has 156 sites, on r²SCAN's lattice from our DFT code, with the Γ point alone, a cutoff of 405 eV and the PAW files Ga_d_GW, Mn_pv, N and P_GW. The starting structure and the spin came from an earlier search over sites, shapes and spins, in r²SCAN and HSE06 in our DFT code. HSE06 relaxed it at that spin, aiming at forces under 0.05 eV/Å. Each method was then made self-consistent at that one structure and spin, from HSE06's orbitals. To show the one k-point's error, which is probably smaller in the hybrids, PBEsol was also run on a 2×2×2 Monkhorst–Pack mesh. The contact term includes VASP's perturbative term for the core's polarisation at Mn and N, which VASP finds with a GGA's potential in every method. It leaves out the frozen core's polarisation at Ga and P. No zero-field splitting is given, since this method can't give one for spins on heavier atoms or on separate anions. The calculation is scalar-relativistic, with no spin–orbit coupling, and so has no g shift and no orbital term. It has no vibrations either. Nuclear spins, moments and abundances are from EasySpin's table, after Stone (IAEA INDC(NDS)-0658 and 0650).", "lab_check": "For transition-metal guests' own nuclei, the method missed its check against 28 measured couplings: HSE06's median error in a coupling's size was 39%, with 8 within 30%. DD-PBE0's was 39%, r²SCAN's 51% and PBEsol's 48%. Even the 16 d³ and d⁵ ions of V to Fe, which have little orbital moment, were all too small in size in HSE06, by 30 to 57%. The 5 d⁷ and d⁸ ions of Co, Ni and Cu, whose orbital term is left out, were all too large, by 15 to 216%. For nuclei other than transition-metal guests' own, the method passed its check against 73 measured couplings of 45 centres: HSE06's median error in a coupling's size was 7%, with 65 within 30%. DD-PBE0's was 7%, r²SCAN's 10% and PBEsol's 19%. HSE06's median error in 16 measured quadrupole couplings' sizes was 8%, and 58 of 71 centres had the point group of their source's model. Signs weren't checked, and many of the measured values were read from abstracts or from others' tables. Another 8 measured centres have no finished calculation.", "known_error": "In tests in HSE06 on a few centres, the largest coupling of the atom with the most spin changed by up to 7% in a cell twice as large (5 centres, in SiC, AlN, Si₃N₄ and HfO₂), by up to 3% with a higher cutoff and finer grids (9 centres), and by under 1% when relaxed further (10). In the first two of those tests, weaker couplings changed by up to 11% and 6%. All of those were at the Γ point. For five more centres in smaller cells of InGaZnO₄, In₂O₃ and ZnO, three of them at a mean-value point, the higher cutoff and finer grids changed none by over 4%. In narrower gaps the spin reaches further, and the errors are larger: for Se⁺ in Si, in PBEsol, 512 sites on a mesh changed the nearest Si's coupling by about 20%, and a weaker one by over a factor of two. Each PAW file was tested on a few small radicals or free ions, against all-electron X2C in PySCF in the same functional, with the coupling's operator by our own code. Each isotope below has VASP's error in a for the worst test with s-like spin, and for the worst with pure p or d spin, whose a comes from polarisation alone, where there was such a test. Those errors are percentages of the all-electron HSE06 value, and a positive one lies on the side away from zero. With p or d spin, much of r²SCAN's and PBEsol's difference from HSE06 in a is this error in the core's treatment, so b and the atoms' spins compare the functionals more fairly. The field gradients weren't tested in that way. Quadrupole couplings of B, Zn, Ga, Ge and In may be somewhat off. Searching 61 defects again, with three times the random moves, found a lower state at 7 of their 183 stable charges (4%).", "definitions": "Couplings are for H = S·A·I, with the state's whole spin S, and include the sign of the isotope's magnetic moment. The isotropic part a is the contact term. The axial part b is half of the dipolar principal value of largest size, so an axial tensor has a + 2b along its axis and a − b across it. At g = 2, 28.0 MHz splits a line by 1 mT. Vzz is the electric field gradient's principal value of largest size, and η is |Vxx − Vyy|/|Vzz|. In the methods other than HSE06, b and Vzz are from the principal values whose axes lie nearest to HSE06's. An atom's spin is the net spin, in electrons, of all the space that is nearer to it than to any other atom, so a vacancy's is shared among its neighbours. The parts by angular momentum are those within its PAW sphere, which misses much of a diffuse orbital and can take in some of a neighbour's. Places are in Å from the defect's middle. They and the axes are in the Cartesian frame of the primitive cell below. A small v is a vacancy.", "notes": ["Spin lies in the d shell of Mn. Except in high-spin d⁵ and octahedral d³, the missing orbital term can change its couplings by up to a factor of three, or even their sign."], "structure_in_HSE06": {"in_words": "One Mn lies 0.40 Å from a 4-fold site of Ga, with 3 N at 1.80 Å and 1 P at 2.16 Å. One P lies on a 4-fold site of N, with 1 Mn at 2.16 Å and 3 Ga at 2.27 Å. Those two atoms are 2.16 Å apart.", "atoms_as_element_x_y_z_spin": ["Mn 0.00 0.00 -1.08 2.36", "P 0.00 0.00 1.08 -0.13", "N 0.00 -1.77 -1.36 -0.09", "N 1.54 0.89 -1.36 -0.09", "N -1.54 0.89 -1.36 -0.09", "Ga 0.00 -2.09 1.97 0.01", "Ga -1.81 1.04 1.97 0.01", "Ga 1.81 1.04 1.97 0.01"]}, "spin_on_all_atoms_by_element": {"HSE06": {"Ga": 0.09, "Mn": 2.36, "N": -0.32, "P": -0.13}, "DD-PBE0": {"Ga": 0.1, "Mn": 2.19, "N": -0.19, "P": -0.09}, "r²SCAN": {"Ga": 0.11, "Mn": 2.05, "N": -0.11, "P": -0.05}, "PBEsol": {"Ga": 0.13, "Mn": 1.78, "N": 0.09, "P": -0.01}, "PBEsol on the mesh": {"Ga": 0.13, "Mn": 1.77, "N": 0.11, "P": -0.01}}, "isotopes": {"⁵⁵Mn": {"I": "5/2", "γ/2π_MHz/T": 10.529, "Q_barn": 0.33, "natural_abundance_percent": 100.0, "tests_on_radicals": {"with pure d spin": {"all_electron_a_in_HSE06_MHz": -291, "VASP's_error_percent": {"HSE06": -9, "r²SCAN": 13, "PBEsol": 0}}}}, "³¹P": {"I": "1/2", "γ/2π_MHz/T": 17.251, "natural_abundance_percent": 100.0, "tests_on_radicals": {"with s-like spin": {"all_electron_a_in_HSE06_MHz": 1159, "VASP's_error_percent": {"HSE06": 2, "r²SCAN": -4, "PBEsol": 3}}, "with pure p spin": {"all_electron_a_in_HSE06_MHz": 131, "VASP's_error_percent": {"HSE06": 14, "r²SCAN": -21, "PBEsol": 31}}, "VASP's_error_in_b_in_HSE06_percent": -1}}, "⁶⁹Ga": {"I": "3/2", "γ/2π_MHz/T": 10.248, "Q_barn": 0.171, "natural_abundance_percent": 60.108, "tests_on_radicals": {"with s-like spin": {"all_electron_a_in_HSE06_MHz": 1783, "VASP's_error_percent": {"HSE06": -1, "r²SCAN": -3, "PBEsol": 0}}, "with pure p spin": {"all_electron_a_in_HSE06_MHz": -310, "VASP's_error_percent": {"HSE06": 22, "r²SCAN": 31, "PBEsol": 5}}, "VASP's_error_in_b_in_HSE06_percent": -2}}, "¹⁴N": {"I": "1", "γ/2π_MHz/T": 3.078, "Q_barn": 0.02044, "natural_abundance_percent": 99.632, "tests_on_radicals": {"with s-like spin": {"all_electron_a_in_HSE06_MHz": 127, "VASP's_error_percent": {"HSE06": 2, "r²SCAN": 13, "PBEsol": 5}}, "with pure p spin": {"all_electron_a_in_HSE06_MHz": 26.2, "VASP's_error_percent": {"HSE06": 6, "r²SCAN": 67, "PBEsol": 22}}, "VASP's_error_in_b_in_HSE06_percent": 3}}}, "about_the_shells": "No symmetry was imposed on the runs. The approximate point group has those of the crystal's operations that keep the nearby atoms within 0.07 Å (0.2 Å in a flexible network, if its bonds match), and the main spins and their couplings within 15%, in HSE06 or on a mesh if one was run. Spins and tensors are averaged over it, since the supercell and its k-point often have less symmetry than the defect. Where they split like nuclei by more than that, the group found is too low. A shell is the nuclei of one element that lie about as far from the defect's middle and whose principal values match within about 5% of the largest, by symmetry or by chance. Its values are their mean, and its place, neighbours and axis are those of one of them. Only the defect's own atoms, those with the most spin and the most strongly coupled are given, and none that lies nearly as close to the defect's image in the next cell. The values are for one frozen structure, whose spin can be gathered on fewer atoms than ESR finds. A real centre that hops or tunnels between like distortions shows their average, and one on another of the host's sites may differ.", "approximate_point_group": "C3v", "shells": [{"nucleus": "⁵⁵Mn", "count": 1, "role": "the defect's own and the one with the most spin in HSE06", "place_Å": "0.00 0.00 -1.08", "neighbours": "3 N at 1.80 Å and 1 P at 2.16 Å", "spin_on_each_atom": {"HSE06": 2.36, "DD-PBE0": 2.186, "r²SCAN": 2.046, "PBEsol": 1.782, "PBEsol on the mesh": 1.767}, "spin_in_its_sphere_in_HSE06": {"s": 0.02, "p": -0.008, "d": 2.309}, "isotropic_a_MHz": {"HSE06": -52.3, "DD-PBE0": -60.5, "r²SCAN": -34.5, "PBEsol": -68.8, "PBEsol on the mesh": -68.5}, "core's_part_of_a_in_HSE06_MHz": -290, "axial_b_MHz": {"HSE06": 41.4, "DD-PBE0": 41.5, "r²SCAN": 36.7, "PBEsol": 38.4, "PBEsol on the mesh": 39.1}, "principal_values_in_HSE06_MHz": [-93.7, -93.7, 30.6], "axis_of_b_in_HSE06": "0.00 0.00 1.00", "quadrupole_coupling_eQVzz/h_MHz": {"r²SCAN": 15.2, "PBEsol": 8.76, "PBEsol on the mesh": 6.57}, "η_in_HSE06": 0.0}, {"nucleus": "³¹P", "count": 1, "role": "the defect's own", "place_Å": "0.00 0.00 1.08", "from_the_nearest_atom_with_the_most_spin_Å": 2.16, "neighbours": "1 Mn at 2.16 Å and 3 Ga at 2.27 Å", "spin_on_each_atom": {"HSE06": -0.128, "DD-PBE0": -0.09, "r²SCAN": -0.053, "PBEsol": -0.008, "PBEsol on the mesh": -0.006}, "spin_in_its_sphere_in_HSE06": {"s": -0.006, "p": -0.094, "d": 0.008}, "isotropic_a_MHz": {"HSE06": -44.3, "DD-PBE0": -38.1, "r²SCAN": -33.7, "PBEsol": -27.4, "PBEsol on the mesh": -27.2}, "axial_b_MHz": {"HSE06": -24.6, "DD-PBE0": -19.9, "r²SCAN": -14.0, "PBEsol": -14.1, "PBEsol on the mesh": -14.1}, "principal_values_in_HSE06_MHz": [-93.5, -19.8, -19.8], "axis_of_b_in_HSE06": "0.00 0.00 1.00"}, {"nucleus": "⁶⁹Ga", "count": 3, "place_Å": "-1.61 0.93 -3.38", "from_the_nearest_atom_with_the_most_spin_Å": 2.96, "neighbours": "4 N at 1.91 to 2.02 Å", "spin_on_each_atom": {"HSE06": 0.008, "DD-PBE0": 0.009, "r²SCAN": 0.01, "PBEsol": 0.011, "PBEsol on the mesh": 0.011}, "spin_in_its_sphere_in_HSE06": {"s": 0.003, "p": 0.007}, "isotropic_a_MHz": {"HSE06": 30.4, "DD-PBE0": 29.5, "r²SCAN": 32.5, "PBEsol": 32.1, "PBEsol on the mesh": 30.6}, "axial_b_MHz": {"HSE06": 2.5, "DD-PBE0": 2.71, "r²SCAN": 2.87, "PBEsol": 3.2, "PBEsol on the mesh": 3.25}, "principal_values_in_HSE06_MHz": [35.5, 28.3, 27.6], "axis_of_b_in_HSE06": "0.18 -0.10 0.98", "quadrupole_coupling_eQVzz/h_MHz": {"HSE06": 29.3, "DD-PBE0": 29.1, "r²SCAN": 28.1, "PBEsol": 27.5, "PBEsol on the mesh": 27.6}, "η_in_HSE06": 0.33}, {"nucleus": "⁶⁹Ga", "count": 6, "place_Å": "-1.59 2.80 -0.66", "from_the_nearest_atom_with_the_most_spin_Å": 3.25, "neighbours": "4 N at 1.92 to 2.04 Å", "spin_on_each_atom": {"HSE06": 0.006, "DD-PBE0": 0.006, "r²SCAN": 0.006, "PBEsol": 0.006, "PBEsol on the mesh": 0.006}, "spin_in_its_sphere_in_HSE06": {"s": 0.003, "p": 0.004, "d": -0.001}, "isotropic_a_MHz": {"HSE06": 27.4, "DD-PBE0": 24.0, "r²SCAN": 25.1, "PBEsol": 19.2, "PBEsol on the mesh": 18.1}, "axial_b_MHz": {"HSE06": 1.07, "DD-PBE0": 1.14, "r²SCAN": 1.25, "PBEsol": 1.37, "PBEsol on the mesh": 1.35}, "principal_values_in_HSE06_MHz": [29.6, 26.4, 26.3], "axis_of_b_in_HSE06": "-0.20 0.96 0.20", "quadrupole_coupling_eQVzz/h_MHz": {"HSE06": 28.6, "DD-PBE0": 28.4, "r²SCAN": 27.3, "PBEsol": 26.8, "PBEsol on the mesh": 26.8}, "η_in_HSE06": 0.17}, {"nucleus": "⁶⁹Ga", "count": 3, "place_Å": "1.81 1.04 1.97", "from_the_nearest_atom_with_the_most_spin_Å": 3.7, "neighbours": "3 N at 1.92 Å and 1 P at 2.27 Å", "spin_on_each_atom": {"HSE06": 0.006, "DD-PBE0": 0.008, "r²SCAN": 0.011, "PBEsol": 0.015, "PBEsol on the mesh": 0.015}, "spin_in_its_sphere_in_HSE06": {"s": 0.001, "p": 0.005}, "isotropic_a_MHz": {"HSE06": 12.0, "DD-PBE0": 10.5, "r²SCAN": 12.0, "PBEsol": 9.97, "PBEsol on the mesh": 10.3}, "axial_b_MHz": {"HSE06": 1.54, "DD-PBE0": 2.03, "r²SCAN": 2.64, "PBEsol": 3.43, "PBEsol on the mesh": 3.42}, "principal_values_in_HSE06_MHz": [15.1, 10.5, 10.5], "axis_of_b_in_HSE06": "0.74 0.42 0.53", "quadrupole_coupling_eQVzz/h_MHz": {"HSE06": 21.5, "DD-PBE0": 21.2, "r²SCAN": 19.6, "PBEsol": 20.1, "PBEsol on the mesh": 20.1}, "η_in_HSE06": 0.15}, {"nucleus": "¹⁴N", "count": 3, "place_Å": "-1.54 0.89 -1.36", "from_the_nearest_atom_with_the_most_spin_Å": 1.8, "neighbours": "1 Mn at 1.80 Å and 3 Ga at 2.02 to 2.04 Å", "spin_on_each_atom": {"HSE06": -0.086, "DD-PBE0": -0.054, "r²SCAN": -0.03, "PBEsol": 0.008, "PBEsol on the mesh": 0.009}, "spin_in_its_sphere_in_HSE06": {"s": -0.005, "p": -0.076}, "isotropic_a_MHz": {"HSE06": -4.18, "DD-PBE0": -3.15, "r²SCAN": -2.04, "PBEsol": -1.72, "PBEsol on the mesh": -1.73}, "core's_part_of_a_in_HSE06_MHz": 2.74, "axial_b_MHz": {"HSE06": -2.57, "DD-PBE0": -2.07, "r²SCAN": -1.68, "PBEsol": -1.15, "PBEsol on the mesh": -1.19}, "principal_values_in_HSE06_MHz": [-9.31, -4.04, 0.81], "quadrupole_coupling_eQVzz/h_MHz": {"HSE06": 0.79, "DD-PBE0": 0.66, "r²SCAN": 0.52, "PBEsol": 0.24, "PBEsol on the mesh": 0.25}, "η_in_HSE06": 0.7}, {"nucleus": "⁶⁹Ga", "count": 6, "place_Å": "4.84 0.93 1.92", "from_the_nearest_atom_with_the_most_spin_Å": 5.77, "neighbours": "4 N at 1.93 to 1.95 Å", "spin_on_each_atom": {"HSE06": 0.001, "DD-PBE0": 0.001, "r²SCAN": 0.001, "PBEsol": 0.001, "PBEsol on the mesh": 0.001}, "isotropic_a_MHz": {"HSE06": 1.95, "DD-PBE0": 2.03, "r²SCAN": 2.19, "PBEsol": 2.52, "PBEsol on the mesh": 1.82}, "axial_b_MHz": {"HSE06": 0.13, "DD-PBE0": 0.17, "r²SCAN": 0.2, "PBEsol": 0.35, "PBEsol on the mesh": 0.37}, "principal_values_in_HSE06_MHz": [2.2, 1.87, 1.78], "axis_of_b_in_HSE06": "0.77 0.57 0.28", "quadrupole_coupling_eQVzz/h_MHz": {"HSE06": -5.99, "DD-PBE0": -5.96, "r²SCAN": -5.86, "PBEsol": -5.83, "PBEsol on the mesh": -5.85}, "η_in_HSE06": 0.33}, {"nucleus": "⁶⁹Ga", "count": 1, "place_Å": "0.00 0.00 -5.91", "from_the_nearest_atom_with_the_most_spin_Å": 4.82, "neighbours": "4 N at 1.94 to 1.98 Å", "spin_on_each_atom": {"HSE06": 0.001, "DD-PBE0": 0.001, "r²SCAN": 0.0, "PBEsol": 0.0, "PBEsol on the mesh": 0.0}, "spin_in_its_sphere_in_HSE06": {"p": 0.001}, "isotropic_a_MHz": {"HSE06": 1.39, "DD-PBE0": 1.05, "r²SCAN": 0.8, "PBEsol": 0.65, "PBEsol on the mesh": 0.39}, "axial_b_MHz": {"HSE06": 0.4, "DD-PBE0": 0.33, "r²SCAN": 0.26, "PBEsol": 0.23, "PBEsol on the mesh": 0.23}, "principal_values_in_HSE06_MHz": [2.19, 1.0, 1.0], "axis_of_b_in_HSE06": "0.00 0.00 1.00", "quadrupole_coupling_eQVzz/h_MHz": {"HSE06": 12.8, "DD-PBE0": 12.6, "r²SCAN": 12.3, "PBEsol": 11.7, "PBEsol on the mesh": 11.8}, "η_in_HSE06": 0.0}], "agreement_between_methods": {"about": "Each is against HSE06. The overlap is 1 − Σ|s − s′|/Σ(|s| + |s′|) over all atoms, and is 1 where their spins are the same. The counts and the mean are over the shells above that have a principal value of 5 MHz or more in HSE06, and the mean is of the changes' sizes, in the principal value whose axis lies nearest to that of HSE06's largest.", "DD-PBE0": {"overlap_of_the_atoms'_spins": 0.94, "shells_with_the_same_sign_of_a": "6 of 6", "same_strongest_shell": true, "mean_change_in_the_largest_principal_value_percent": 11}, "r²SCAN": {"overlap_of_the_atoms'_spins": 0.88, "shells_with_the_same_sign_of_a": "6 of 6", "same_strongest_shell": true, "mean_change_in_the_largest_principal_value_percent": 22}, "PBEsol": {"overlap_of_the_atoms'_spins": 0.77, "shells_with_the_same_sign_of_a": "6 of 6", "same_strongest_shell": true, "mean_change_in_the_largest_principal_value_percent": 26}}, "host_crystal": {"space_group": "P6_3mc", "primitive_cell_Å": ["3.1839 0.0000 0.0000", "-1.5920 2.7574 0.0000", "0.0000 0.0000 5.1846"], "supercell_matrix": [[3, -1, 1], [-2, -3, 2], [1, -2, -2]], "nearest_image_Å": 12.6}, "run_times": ["a rough start in PBEsol or PBEsol+U, an HSE06 relaxation, and the couplings in HSE06 and then in the three other methods, and in PBEsol on a mesh, in VASP (156 atoms): 10,591 s on 32 vCPUs (AMD EPYC)."]}